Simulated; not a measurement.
{"formula": "ZnP2O6", "space_group": "C2/c", "property": "point defect", "of": {"defect": "Al on Zn's site"}, "method": {"name": "r²SCAN supercell at one k-point, searched from several starting structures in PBEsol, corrected for its size, and set against HSE06's band edges", "program": "VASP 6.6.1, with our DFT code for the band edges and the permittivity, and pydefect 0.10.1 for the correction"}, "notes": ["Charges from +1 to −1 were calculated, in a supercell of 72 atoms whose images lie 9.8 Å apart. There, at one mean-value k-point, away from Γ, VASP relaxed ten defect structures with PBEsol, and then, with r²SCAN, the best at each charge that the defect held. A relaxation stops, often at its first step in the second functional, once it is predicted to gain under 4 meV more in the first or 8 meV in the second, and that gain is counted. One that runs out of steps may have up to 50 meV left. The size correction (after Kumagai and Oba) uses a static permittivity of 5.6 to 7.5 by axis.", "Only the nearest neighbours are listed, so longer bonds may be left out.", "The remaining notes are on the crystal's structure and ground state.", "The gap in r²SCAN is typically 20 to 30% too narrow, by our tests."], "caution": "Some of these results are doubtful; see the notes after them.", "values": {"stable_charges": null, "transition_levels": null, "formation_energy_with_fermi_level_at_valence_band_top_eV": null, "formation_energy_with_fermi_level_in_mid_gap_eV": null}, "structure": {"cell": {"a": 9.752, "b": 8.874, "c": 4.982, "beta": 108.44}, "sites": [["Zn", "4e", 0, 0.117, 0.25], ["P", "8f", 0.2132, 0.4101, 0.241], ["O", "8f", 0.125, 0.0734, 0.6578], ["O", "8f", 0.148, 0.494, 0.4584], ["O", "8f", 0.1495, 0.2571, 0.191]], "relaxed_in": "r²SCAN", "starting_structure": "a measured one from the Crystallography Open Database"}, "ground_state": {"method": "r²SCAN", "program": "our DFT code", "energy_above_hull_meV_per_atom": 0, "magnetic_order": "none"}, "notes_on_the_results": {"notes": ["The band edges are HSE06's, by our DFT code, 7.1 eV apart. Aligned by the mean electrostatic potential, HSE06's valence-band top lies 0.98 eV below r²SCAN's, and its conduction-band bottom 0.42 eV above r²SCAN's, whose gap is 5.68 eV with the supercell's settings. Unless it is said below, a deep level stays put while those edges move, so its depth changes by that edge's shift.", "The defect's levels aren't settled, since at a charge of −1 the whole cell rearranged. Started from the same rearrangement, the perfect supercell gains nothing that matters in PBEsol, so the rearrangement is the defect's own, and reaches too far for this cell.", "The study goes on without counting those runs of the defect, so none of the numbers below is settled. That leaves no calculated state at a charge of −1, though one there may be stable. It may lie far lower, so any formation energy below may be far too high, and any charge beyond those that were calculated is a guess. As the Fermi level rises through the gap, the defect's charge goes from +1 to 0. (+1/0) lies 5.55 eV above the valence-band top and 1.53 eV below the conduction-band bottom: its electron traps itself on and around one P (one with 4 O neighbours). That comes from the closed shell's own orbital, counted from the band edge, which avoids the self-interaction that spreads such a carrier. This level moves with that edge, so HSE06's shift is no part of its depth.", "At a charge of +1, it has 6 O at 1.89 to 2.02 Å, where Zn had 6 O at 2.01 to 2.22 Å. At a charge of 0 the defect has the trapped electron. 35% of its orbital is on one P, with 50% in all on three O nearby. The P's 4 bonds to O, of 1.47 to 1.60 Å, lengthen by between 0.03 and 0.54 Å. At one O, the angle between its two bonds closes from 139° to 113°.", "Formation energy, not settled: 0.35 eV with the Fermi level in mid-gap (−3.19 eV at the valence-band top and 2.35 eV at the conduction-band bottom), under the conditions of growth that favour the defect most, with chemical potentials, counted from the elements at 0 K, of −4.64 eV for Al and −0.93 eV for Zn, in equilibrium with solid Zn₂P₂O₇ from the Materials Project, solid ZnP₂ from the Materials Project and solid AlP₃O₉ from the Materials Project. Where the energy is below zero, the defect would form until it had moved the Fermi level.", "At a charge of 0 the defect can capture a hole from the valence-band top, which frees 5.55 eV. Its luminescence isn't settled, since its levels aren't, so these numbers are only for information. The atoms then move, by 4.1 amu^½ Å in mass-weighted distance, and give 3.41 eV to phonons, so the emission peaks at 2.14 eV. Of that relaxation, 0.37 eV is the correction for the cell's size, mostly for the ions' polarisation beyond it. The motion and its forces are only those within the cell. By the forces that set off that motion, the phonons' mean energy is 58 meV, and so the Huang–Rhys factor is 59. That makes the band 1.05 eV wide at half its height in the cold, and 1.16 eV at 300 K. The two states' parabolas cross 0.34 eV up, which is the classical barrier to capture without light. Any error in HSE06's gap passes into these energies.", "At a charge of −1 at least one starting structure didn't settle, or rearranged the whole cell, and is left out. At a charge of −1 the extra electrons spread widely from each of the search's usual starting structures that settled in PBEsol, whose conduction band lies too low. So four distorted starting structures were relaxed again at a k-point where that band lies 0.69 eV higher. The lowest structure that kept those electrons localised is the best at that charge back at the usual k-point, but its distortion reaches too far for this cell. A DX centre isn't ruled out.", "These further numbers aren't settled. A state at a charge of −1 isn't counted, since the whole cell rearranged. If it is counted, then by r²SCAN's own states, at +1 and −1, without the trapped one, (+1/−1) lies 1.57 eV below the conduction-band bottom."], "on_the_method": {"known_error": "Twenty donors' levels were 0.15 eV from measured ones on average, but the seven deeper than 0.1 eV were 0.4 off and the worst 1.4; formation energies were 0.5 eV off for Schottky and Frenkel pairs, nearly all in halides, and a like calculation of neutral oxygen vacancies was 0.8 eV off."}}, "run_times": {"this_property": ["Our DFT code, r²SCAN single point (18 atoms, 48 k-points): 9 s on 4 vCPUs (AMD EPYC).", "Our DFT code, HSE06 single point with band energies (18 atoms, 30 k-points, bands at 3 k-points): 57 s on 16 vCPUs (AMD EPYC).", "Our DFT code, r²SCAN single point with band energies (18 atoms, 90 k-points, bands at 4 k-points): 16 s on 4 vCPUs (AMD EPYC).", "Our DFT code, r²SCAN DFPT Γ-point phonons, permittivity and Born charges with their ground state (18 atoms, 48 k-points, further k-points of its own for the field's response): 29 s on 16 vCPUs (AMD EPYC).", "pydefect, finite-size charge corrections, 18 runs: 2 to 3 s each on 4 vCPUs (AMD EPYC), summing to 40 s.", "Its runs, timed or not, include those on the perfect crystal, and any on an element, but not those behind its hull of competing phases."]}}